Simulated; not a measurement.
{"formula": "TiTa3Mo4", "space_group": "P4/mmm", "property": "electric field gradients and quadrupole couplings", "method": {"name": "r²SCAN", "program": "dft", "known_error": "In our tests on 74 crystals, 83 quadrupole couplings of various elements lay typically 10% from the measured ones, and within 25% four times in five, though small ones can be far off."}, "notes": ["The gradients are for atoms at rest. Vzz is the tensor's principal value of largest size. A coupling is the size of eQVzz/h, for the isotope's tabulated quadrupole moment Q (Stone, IAEA, INDC(NDS)-0833, 2021). A site's number counts its element's sites in the structure's order.", "Spin–orbit coupling is left out, which can move the gradients at and beside Ta. In our tests it moved some heavy elements' by next to nothing, and Bi's in Bi₂Se₃ by over half."], "caution": "Some of these results are doubtful; see the notes after them.", "structure": {"cell": {"a": 4.526, "c": 6.409}, "sites": [["Ti", "1a", 0, 0, 0], ["Ta", "1b", 0, 0, 0.5], ["Ta", "1c", 0.5, 0.5, 0], ["Ta", "1d", 0.5, 0.5, 0.5], ["Mo", "4i", 0, 0.5, 0.2498]], "relaxed_in": "r²SCAN", "starting_structure": "a calculated one from the Alexandria database"}, "values": {"sites": {"Ti": {"Vzz_1e21_V_per_m2": 0.19, "asymmetry": 0.0, "Vzz_axis": "along c", "isotope": "49Ti", "quadrupole_coupling_size_MHz": 1.11, "highest_NQR_line_MHz": 0.237}, "Ta1": {"Vzz_1e21_V_per_m2": 1.89, "asymmetry": 0.0, "isotope": "181Ta", "quadrupole_coupling_size_MHz": 145, "highest_NQR_line_MHz": 31.1}, "Ta2": {"Vzz_1e21_V_per_m2": -1.03, "asymmetry": 0.0, "isotope": "181Ta", "quadrupole_coupling_size_MHz": 79.3, "highest_NQR_line_MHz": 17.0}, "Ta3": {"Vzz_1e21_V_per_m2": -1.49, "asymmetry": 0.0, "isotope": "181Ta", "quadrupole_coupling_size_MHz": 114, "highest_NQR_line_MHz": 24.5}, "Mo": {"Vzz_1e21_V_per_m2": -1.25, "asymmetry": 0.85, "isotope": "95Mo", "quadrupole_coupling_size_MHz": 0.665, "highest_NQR_line_MHz": 0.18}}}, "ground_state": {"method": "r²SCAN", "program": "dft", "energy_above_hull_meV_per_atom": 34, "magnetic_order": "none"}, "notes_on_the_results": {"notes": ["At Ti, a coarser mesh of k-points changes the gradient by 18%.", "At Ta1, Ta2, Ta3 and Mo, a coarser mesh of k-points may change the gradient by up to a quarter, or by 0.04 × 10²¹ V/m² where it is small.", "Where the asymmetry is near 1, Vzz's sign and axis say little."]}, "run_times": {"this_property": ["r²SCAN single point with electric field gradients (8 atoms, 2,916 k-points): 15 s on 16 vCPUs (AMD EPYC).", "r²SCAN single point with electric field gradients (8 atoms, 1,372 k-points): 24 s on 4 vCPUs (AMD EPYC).", "Together these used 5.6 vCPU-minutes."]}}